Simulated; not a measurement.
{"property": "core-level binding energies and their shifts (XPS)", "surface": "bare Si(100), with buckled dimers (p(2×2))", "species": "SOCl2 (thionyl chloride), adsorbed whole. Its O is bonded to 1 Si of the surface; 2 of its Cl are each bonded to 1 Si of the surface. Within the slab 1 Si–Si bond opened and 1 Si–Si bond formed.", "structure_from": "r²SCAN+rVV10 in our DFT code relaxed it, after a search with a learned potential. It's the lowest structure found in which the adsorbate stays whole, but the search also met a lower product of a reaction. In that functional it lies at -2.63 eV from the clean slab and the free adsorbate.", "series": ["Core levels after adsorption of chlorinating gases on bare Si(100), with buckled dimers (p(2×2)), changing the gas", "Core levels after adsorption of compounds of S on bare Si(100), with buckled dimers (p(2×2)), changing the ligands", "Core levels after adsorption of SOCl2 on Si(100), changing how the surface is ended"], "slab": "The slab was cut from the bulk crystal, with 7 atomic layers and an H-capped back. The lowest 2 layers and their H are held. Here its cell has 56 Si, 16 H, S, O and 2 Cl in all, on 1.18 nm², which makes 0.85 of the added species per nm². The p(2×2) buckling stands in for the real face's closely related c(4×2).", "definition": "A binding energy is the energy that takes one electron out of that atom's core shell, with the other electrons relaxed and the nuclei held, as in the main line of an X-ray photoelectron spectrum (XPS). It counts from the clean face's vacuum level, with the substrate's own lines held where they are on the clean face, as spectra are aligned in practice. A measured spectrum counts from the sample's Fermi level, and so lies several eV lower, so it's the distances between the lines here, the substrate's included, that compare with one. A shift is this line less the other, so that a positive one is a higher binding energy. Its initial-state part is the change in the depth of the shell's Kohn–Sham level without a hole, and its final-state part is the rest, which is negative where the hole is better screened. Satellites, multiplets and vibrations are left out.", "method": "Plane-wave PAW DFT in VASP 6.6.1, in r²SCAN, HSE06 and PBEsol, all on that one structure, with a cutoff of 450 eV, real-space projectors, Gaussian smearing of 0.05 eV, a shifted 2×2 mesh, and the Coulomb kernel cut off across the vacuum. The PAW files are Si_GW, H, S_GW, O and Cl_GW. Each energy is the difference of two self-consistent total energies, with and without the hole (ΔSCF). The hole is spherical and has no spin, and the rest of the core is frozen. The runs have no spin. The electron leaves the slab. Our own classical correction turns the thin slab, with a hole in every cell, into a thick solid with one hole. It treats the hole as a charge in a layered dielectric (after Komsa and Pasquarello, Phys. Rev. Lett. 110, 095505, 2013), whose permittivity is the slab's own answer to a field in r²SCAN. With a hole the bands' fillings are held, with few or no empty bands, so VASP's warnings of too few bands and of their order are expected. The energy is minimised until a step gains under 3 meV, or for at most 16 steps (twice, if those still gain over 30), in PBEsol from the ground state's orbitals, and then in each other functional from the last one's. That aims at the state which grows out of the ground state, though where the hole pulls an empty level down, electrons can drift into it. HSE06 took one point of that mesh, plus r²SCAN's change from there to the whole mesh. Charges are Bader's, from critic2, and count the hole's own. They're only a rough guide to a shift, since a hole makes its atom's basin swell, and the border between two atoms of one element moves easily. So a species' gain of Bader electrons overstates what the hole draws from the slab, most of all where its atom is bonded to the surface. A bond here is a distance within about 0.4 Å of the sum of two covalent radii.", "scale": "The calculation gives only differences, so each functional is made to match one measured line of each element, which no shift depends on: Cl 2p3/2 at 207.39 eV in HCl gas (as given by Beach, 1985); O 1s at 539.9 eV in H2O gas (as given by Ozaki et al., 2016); S 2p3/2 at 170.2 eV in H2S gas (as given by Jolly, 1980); Si 2p3/2 at 107.1 eV in SiH4 gas (our estimate from the 107.3 eV that Ozaki et al., 2016 give for Si 2p, which we take for the doublet's centre).", "known_errors": "Our lab check was on bare and ended faces of Si, Ge, diamond and SiC, small organic molecules on Si and Ge, and bare III–V faces. r²SCAN missed 31 measured shifts between two lines of one element in one sample by 0.12 eV on average, or 25% of their mean size (HSE06 by 0.12 eV and PBEsol by 0.14 eV), and by 0.6 at most, and had the right sign in 24 of the 25 of 0.2 eV or more. It missed 6 distances between lines of unlike elements by 0.17 eV on average, or 0.06% (HSE06 by 0.16 eV and PBEsol by 0.24 eV), and by 0.3 at most. In a change of those from one species or surface to another it missed by 0.23 eV, or 25% of the changes' mean size. That met our own marks. It had no case like this one, with such a species on this sort of substrate, so these values' errors may be larger. On the molecules by which we chose the PAW files, r²SCAN's shifts differed on average from those of all-electron PySCF, whose whole core relaxes, by 0.09 eV for Cl (3%; 7 molecules; 0.03 eV in the final-state part alone), 0.03 eV for O (2%; 8 molecules; 0.05 eV in the final-state part alone), 0.29 eV for S (6%; 6 molecules; 0.05 eV in the final-state part alone) and 0.18 eV for Si (7%; 6 molecules; 0.11 eV in the final-state part alone). In tests on a few insulators and semiconductors, a line moved by 0.03 eV on average and 0.16 at most with the holes twice as far apart, at the same coverage (21 holes, in PBEsol); by 0.03 eV on average and 0.10 at most with a thicker slab (9 holes, in PBEsol); by 0.01 eV on average and 0.08 at most with a finer k-mesh (15 holes, in PBEsol); by 0.03 eV on average and 0.13 at most with a cutoff of 600 eV and exact projectors (9 holes, in r²SCAN). No shift of a surface species from a free molecule was checked against measurements, and such a one also has the error of the face's vacuum level. The lines are for this coverage, and include the field of the species in the other cells. In three PBEsol tests outside metals, a quarter of the coverage moved a line by 0.14 to 0.37 eV, or 14 to 27% of the species' change to the vacuum level. A line also depends on its structure: bonds 0.02 Å shorter moved one molecule's Hf 4f by 0.22 eV.", "substrate": {"about": "Its own lines are of a hole on one atom near the clean slab's middle, which is only 4 Å under its outermost atoms, moved by their initial-state shifts to the mean of that element's atoms there.", "binding_energy_eV": {"Si 2p3/2": {"r²SCAN": 104.24, "HSE06": 104.29, "PBEsol": 104.34}}, "standard_deviation_of_those_atoms'_levels_in_r²SCAN_eV": {"Si": 0.17}, "electronic_permittivity_in_the_slab's_middle_in_r²SCAN": 13.6, "change_of_the_vacuum_level_from_the_clean_face's_in_r²SCAN_eV": -0.09}, "lines": [{"line": "Cl 2p3/2", "atom": "Cl1", "which_is": "Cl in SOCl2, bonded to S, and to Si of the surface", "atoms_like_it_with_itself": 2, "bond_lengths_ang": {"S": [2.46], "surface Si": [2.18]}, "height_over_the_clean_face's_outermost_heavy_atom_ang": 1.8, "doubt": "Its energy was slow to settle, probably as electrons drifted into a level that the hole pulls down. So every functional's value may include some or all of that transfer, and a measured line may be split, or lie higher. ", "binding_energy_eV": {"r²SCAN": 204.29, "HSE06": 204.3, "PBEsol": 204.23}, "shifts": [{"from": "free SOCl2's Cl bonded to S", "eV": {"r²SCAN": -2.14, "HSE06": -2.15, "PBEsol": -2.19}, "initial-state_part_in_r²SCAN_eV": 0.35, "final-state_part_in_r²SCAN_eV": -2.49}], "in_r²SCAN": {"bader_charge_without_and_with_the_hole_e": [-0.58, -0.01], "species'_gain_of_bader_electrons_with_the_hole": 0.4, "range_of_the_like_atoms'_initial-state_shifts_from_this_one_eV": [0.0, 0.15], "correction_for_the_hole's_images_already_included_eV": 2.5}}, {"line": "O 1s", "atom": "O2", "which_is": "O in SOCl2, bonded to S, and to Si of the surface", "atoms_like_it_with_itself": 1, "bond_lengths_ang": {"S": [1.62], "surface Si": [1.75]}, "height_over_the_clean_face's_outermost_heavy_atom_ang": 0.7, "doubt": "Its energy was slow to settle, probably as electrons drifted into a level that the hole pulls down. So every functional's value may include some or all of that transfer, and a measured line may be split, or lie higher. ", "binding_energy_eV": {"r²SCAN": 537.25, "HSE06": 537.27, "PBEsol": 537.17}, "shifts": [{"from": "free SOCl2's O bonded to S", "eV": {"r²SCAN": -1.89, "HSE06": -1.8, "PBEsol": -2.03}, "initial-state_part_in_r²SCAN_eV": 0.56, "final-state_part_in_r²SCAN_eV": -2.45}], "in_r²SCAN": {"bader_charge_without_and_with_the_hole_e": [-1.35, -0.84], "species'_gain_of_bader_electrons_with_the_hole": 0.42, "correction_for_the_hole's_images_already_included_eV": 2.42}}, {"line": "S 2p3/2", "atom": "S3", "which_is": "S in SOCl2, bonded to O and 2 Cl", "atoms_like_it_with_itself": 1, "bond_lengths_ang": {"O": [1.62], "Cl": [2.41, 2.46]}, "height_over_the_clean_face's_outermost_heavy_atom_ang": 1.5, "doubt": "Its energy was slow to settle, probably as electrons drifted into a level that the hole pulls down. So every functional's value may include some or all of that transfer, and a measured line may be split, or lie higher. ", "binding_energy_eV": {"r²SCAN": 168.29, "HSE06": 168.54, "PBEsol": 168.32}, "shifts": [{"from": "free SOCl2's S bonded to O and 2 Cl", "eV": {"r²SCAN": -6.1, "HSE06": -6.04, "PBEsol": -5.84}, "initial-state_part_in_r²SCAN_eV": -2.18, "final-state_part_in_r²SCAN_eV": -3.92}], "in_r²SCAN": {"bader_charge_without_and_with_the_hole_e": [0.8, 0.57], "species'_gain_of_bader_electrons_with_the_hole": 0.9, "correction_for_the_hole's_images_already_included_eV": 2.28}}, {"line": "Si 2p3/2", "atom": "Si4", "which_is": "surface Si bonded to 3 Si, and to O of the species", "atoms_like_it_with_itself": 1, "bond_lengths_ang": {"Si": [2.29, 2.38, 2.42], "species O": [1.75]}, "height_over_the_clean_face's_outermost_heavy_atom_ang": -0.7, "binding_energy_eV": {"r²SCAN": 105.4, "HSE06": 105.5, "PBEsol": 105.36}, "shifts": [{"from": "the substrate's own line", "eV": {"r²SCAN": 1.16, "HSE06": 1.21, "PBEsol": 1.02}, "initial-state_part_in_r²SCAN_eV": 1.01, "final-state_part_in_r²SCAN_eV": 0.15}], "in_r²SCAN": {"bader_charge_without_and_with_the_hole_e": [0.71, -0.4], "correction_for_the_hole's_images_already_included_eV": 2.28}}, {"line": "Si 2p3/2", "atom": "Si5", "which_is": "surface Si bonded to 3 Si, and to Cl of the species", "atoms_like_it_with_itself": 2, "bond_lengths_ang": {"Si": [2.36, 2.38, 2.39], "species Cl": [2.18]}, "height_over_the_clean_face's_outermost_heavy_atom_ang": -0.3, "binding_energy_eV": {"r²SCAN": 105.14, "HSE06": 105.23, "PBEsol": 105.15}, "shifts": [{"from": "the substrate's own line", "eV": {"r²SCAN": 0.89, "HSE06": 0.93, "PBEsol": 0.81}, "initial-state_part_in_r²SCAN_eV": 0.8, "final-state_part_in_r²SCAN_eV": 0.09}], "in_r²SCAN": {"bader_charge_without_and_with_the_hole_e": [0.35, -0.6], "correction_for_the_hole's_images_already_included_eV": 2.31}}, {"line": "Si 2p3/2", "atom": "Si6", "which_is": "surface Si bonded to 4 Si", "atoms_like_it_with_itself": 2, "bond_lengths_ang": {"Si": [2.29, 2.33, 2.38, 2.5]}, "height_over_the_clean_face's_outermost_heavy_atom_ang": -1.0, "binding_energy_eV": {"r²SCAN": 104.48, "HSE06": 104.59, "PBEsol": 104.54}, "shifts": [{"from": "the substrate's own line", "eV": {"r²SCAN": 0.23, "HSE06": 0.29, "PBEsol": 0.2}, "initial-state_part_in_r²SCAN_eV": 0.34, "final-state_part_in_r²SCAN_eV": -0.11}], "in_r²SCAN": {"bader_charge_without_and_with_the_hole_e": [-0.15, -1.34], "range_of_the_like_atoms'_initial-state_shifts_from_this_one_eV": [0.0, 0.12], "correction_for_the_hole's_images_already_included_eV": 2.25}}], "agreement_of_the_functionals": {"shifts_whose_sign_they_agree_on": 6, "shifts_whose_sign_they_disagree_on": 0, "their_mean_span": "0.16 eV, or 8% of the shifts' mean size"}, "clean_face's_top_atoms'_binding_energies_in_r²SCAN_eV": ["Si bonded to 3 Si, 0.0 Å deep: 103.74", "Si bonded to 4 Si, 1.5 Å deep: 104.27", "Si bonded to 3 Si, 0.7 Å deep: 104.46"], "structure": {"about": "In Å, with z along the outward normal. The atoms with lines are numbered, and the rest of the species and the slab's nearest atoms follow.", "cell_ang": [[10.872, 0.0, 0.0], [0.0, 10.872, 0.0], [0.0, 0.0, 22.0]], "atoms": ["Cl1 0.00 0.00 0.00", "O2 0.14 -2.82 -1.14", "S3 1.30 -2.06 -0.30", "Si4 -0.58 -2.14 -2.58", "Si5 -0.34 0.19 -2.15", "Si6 -2.81 -2.59 -2.84", "Cl 3.03 -3.74 -0.23", "Si 3.75 -4.02 -2.28", "Si -4.53 -1.04 -2.52", "Si 1.59 0.98 -3.25", "Si -3.93 -4.60 -3.45", "Si -2.08 1.82 -1.94", "Si 0.31 -3.29 -4.51", "Si -2.71 -0.83 -4.62", "Si 0.19 2.06 -4.80", "Si -5.28 -3.39 -4.92", "Si 1.80 -4.73 -3.40", "Si 5.45 -5.62 -1.87", "Si -1.08 3.42 -3.35"]}, "run_times": ["the ground state of a slab in VASP, in PBEsol and then r²SCAN, with its answer to a field (76 atoms): 408 s on 16 vCPUs (Intel Xeon).", "the ground state of a slab in VASP, in PBEsol and then r²SCAN and then HSE06 (76 atoms): 436 s on 16 vCPUs (AMD EPYC).", "a core hole of a slab in VASP, in PBEsol and then r²SCAN, 6 runs (76 atoms): 257 to 342 s each on 16 vCPUs (AMD EPYC, Intel Xeon).", "a core hole of a slab in VASP, in PBEsol and then r²SCAN and then HSE06, 6 runs (76 atoms): 346 to 3,304 s each on 16 vCPUs (AMD EPYC)."]}